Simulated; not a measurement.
{"material": "anatase TiO₂ with 1 Ba for Ti and 2 F for O in 8 formula units, in the lowest arrangement found, stress-free", "wanted": "its permittivity, soft modes and gap, as a capacitor's dielectric", "series": ["anatase TiO₂ with 1 Ba for Ti in 8 formula units, made neutral, in the lowest arrangement found, stress-free: what makes it neutral changes", "anatase TiO₂ with 1 M for Ti and 2 F for O in 8 formula units, in the lowest arrangement found, stress-free: M changes", "anatase TiO₂ with n times 1 Ba for Ti and 2 F for O, in the lowest arrangement found, stress-free: the share changes"], "method": "Plane-wave PAW DFT in VASP 6.6.1 (a patched build, r10), at 0 K and without spin, in a neutral periodic cell, Ti₇BaO₁₄F₂. It has a cutoff of 600 eV, mostly the GW potentials, a correction for Pulay stress, and 8 k-points, moved a quarter of a step off Γ. The learned potential PET-MAD relaxed all 30 distinct arrangements of the added and missing atoms. It then searched for distortions from 204 shaken starts, and PBEsol relaxed its lowest 2 minima and went on from the lowest. The arrangements had two searches, of which the second and longer favoured symmetric ones, and replaced the first only if PBEsol put it 3 meV per formula unit lower. Each functional relaxed the atoms and the lattice itself, and went on downhill wherever a vibration at Γ was unstable, alone or with a strain, whose stiffness was taken from the learned potential. So only distortions with this cell's period were tried. Force constants are by central differences: along all 69 directions in PBEsol, and along the soft and polar ones (15 in r²SCAN+rVV10 and 15 in the LDA) in the others, with PBEsol's between the rest. Optical permittivities and Born charges are by perturbation theory, which VASP doesn't have for meta-GGAs. So each permittivity that is labelled r²SCAN+rVV10 has that functional's structure and forces, but PBEsol's optical part and Born charges on that structure. For fields of 1 MV/cm, the atoms are relaxed at fixed strain under the field's forces on their zero-field Born charges, with the symmetry that the field leaves. Gaps are on a finer mesh through Γ. A hybrid's is for the r²SCAN+rVV10 structure, as PBEsol's gap there plus the hybrid's change from it on a coarse mesh. The dielectric-dependent hybrid is PBE0 with its share of exact exchange set to 1 over PBEsol's mean optical permittivity there.", "definitions": "Permittivities are relative and at fixed strain, for one domain with classical ions at 0 K, and have no part from moving walls, hopping defects or carriers. a, b and c are the conventional axes of the ideal anatase structure, as this cell deforms them. Where it shears them, values along a, b and c are along the three perpendicular directions that lie nearest to them. A mean is a third of the trace. A numerical range is for every force constant being 0.1 eV/Å² stiffer or softer, and a permittivity is given as over a value where a direction that carries a dipole is too flat to resolve. The permittivity between two fields is the change in electric displacement over the change in field, each applied to the relaxed cell. An axis's soft mode is the lowest transverse vibration that gives at least a tenth of the ions' permittivity along it, or else the one that gives most. Where several give about a tenth, a slight change in the forces can change which that is. A negative frequency is an imaginary one. A polar distortion is one that allows a polarisation which the ions on their ideal sites wouldn't, and may be only a dopant's off-centring. Shifts are from the nearest ideal sites, less the anions' mean shift. Their polarisation has no part from the electrons, and includes that of the atoms that move around a dopant or vacancy, which isn't ferroelectricity. Space groups hold within 0.012 Å, and coordinations are Hoppe's effective ones. A cell's framework is the bonds of the cations on Ti's sites, up to 1.3 times each one's mean length. The cell counts as its phase while it keeps most of the ideal framework's bonds, gains few others, and keeps roughly its shape, so it may be tilted, distorted, or rebuilt around a dopant.", "known_errors": ["Against measurements, where the first method is judged by marks that were set beforehand. In these checks alone, a cell with any polar distortion counts as having a 1/ε of 0, since none of the measured crystals is ferroelectric.", "1/ε of rutile, anatase, SnO₂ and GeO₂ at room temperature, in r²SCAN+rVV10, PBEsol and the LDA: 7 values are off by a mean 27%, 31% and 21%, or with signs −23%, −31% and −19% (mark 20%). That misses.", "1/ε of rutile, titanates and BaZrO₃ under 50 K, in r²SCAN+rVV10, PBEsol and the LDA: 6 values are off by a mean 32%, 49% and 31%, or with signs −27%, −49% and −2.7% (mark 20%). That misses.", "1/ε between undoped oxides or their axes, in r²SCAN+rVV10, PBEsol and the LDA: 20 changes are off by 23%, 24% and 26% of their mean size (mark 50%); the sign is right in 20, 20 and 20 of 20 (mark 80%). That passes. Scored again afterwards, with each polar cell's own permittivity: 20 changes are off by 24%, 26% and 26% of their mean size; the sign is right in 20, 19 and 20 of 20.", "1/ε with doping or alloying, in rutile, perovskites and MgO, where Al in rutile has only a sign, in r²SCAN+rVV10, PBEsol and the LDA: 7 changes are off by 132%, 122% and 136% of their mean size (mark 50%); the sign is right in 8, 5 and 7 of 10 (mark 80%). That misses. Scored again afterwards, with each polar cell's own permittivity: 7 changes are off by 62%, 72% and 63% of their mean size; the sign is right in 8, 6 and 7 of 10.", "SrTiO₃'s permittivity between ±1 MV/cm at room temperature, from a fit that is probably extrapolated, and which of two directions in rutile a field lowers more, in r²SCAN+rVV10, PBEsol and the LDA: 1 value is off by 39%, 54% and 17%, or with signs 39%, 54% and 17% (mark 30%); the sign is right in 1, 1 and 1 of 1 (mark 100%). That misses.", "Undoped oxides' soft modes at room temperature, in r²SCAN+rVV10, PBEsol and the LDA: 11 values are off by a mean 17%, 27% and 15%, or with signs −14%, −27% and −9% (mark 15%). That misses.", "Undoped oxides' lattice constants at room temperature, in r²SCAN+rVV10, PBEsol and the LDA: 12 values are off by a mean 0.2%, 0.3% and 1.2%, or with signs −0.2%, −0.3% and −1.2% (mark 0.5%). That passes.", "Undoped oxides' optical permittivity, which for the first method is PBEsol's on its structure, in r²SCAN+rVV10, PBEsol and the LDA: 7 values are off by a mean 15%, 16% and 15%, or with signs 15%, 16% and 15% (mark 10%). That misses.", "Undoped oxides' gaps, mostly optical ones, in HSE06, the dielectric-dependent hybrid, r²SCAN+rVV10, PBEsol and the LDA: 18 values are off by a mean 8%, 6%, 29%, 42% and 40%, or with signs −2.6%, 3.0%, −29%, −42% and −40% (mark 10%); 11 changes are off by 38%, 20%, 38%, 48% and 43% of their mean size (mark 50%); the sign is right in 10, 11, 10, 9 and 10 of 11 (mark 80%). That passes.", "A ferroelectric cell's permittivity is that of one frozen domain. So a dopant or strain that makes it more polar can lower it here, and yet raise it at room temperature, by bringing the Curie point nearer. No such permittivity has a check against measurements.", "A finer k-mesh moved a soft mode's force constant by up to 0.1 eV/Å² in rutile, anatase and SrTiO₃, which is about 3% of a permittivity of 100, and 30% of one of 1,000. Equivalent axes can differ by as much. Four cases were repeated whole on finer meshes, which moved their gaps by under 1%.", "In the first 63 repeats in Quantum ESPRESSO, with other potentials, PBEsol's 1/ε differed by a median 3%. Soft crystals differed more: KTaO₃'s permittivity was about 330 here and 2,500 there, and BaO's 109 and 75.", "A doped cell is one arrangement, and not an average over them. So the arrangement, and the cell's shape, can decide the sign of a change, and of a trend with the share.", "The learned potential slightly favours polar forms. Of the first 135 cells that were searched again from another seed, two ended lower, by 1 and 4 meV per formula unit. "], "static_permittivity_along_a_b_c": {"r²SCAN+rVV10": [47.5, 47.5, 24.0], "PBEsol": [51.4, 51.4, 25.3], "LDA": [41.2, 41.2, 22.9]}, "mean_static_permittivity": {"r²SCAN+rVV10": 39.7, "PBEsol": 42.7, "LDA": 35.1}, "optical_permittivity_along_a_b_c": {"PBEsol on the r²SCAN+rVV10 structure": [5.58, 5.58, 5.39], "PBEsol": [5.58, 5.58, 5.39], "LDA": [5.61, 5.61, 5.42]}, "along b (the most polarisable axis in PBEsol)": {"static_permittivity's_numerical_range": {"r²SCAN+rVV10": [45.4, 52.2], "PBEsol": [49.4, 54.6], "LDA": [39.8, 43.7]}, "permittivity_between_fields_of_±1_MV_per_cm": {"r²SCAN+rVV10": 46.7, "PBEsol": 49.8, "LDA": 40.4}, "polarisation_gained_in_each_field_uC_per_cm2": {"r²SCAN+rVV10": [4.05, 4.05], "PBEsol": [4.32, 4.32], "LDA": [3.49, 3.49]}, "energy_stored_in_each_field_J_per_cm3": {"r²SCAN+rVV10": [2.01, 2.01], "PBEsol": [2.13, 2.13], "LDA": [1.73, 1.73]}}, "soft_mode_along_a_b_c_per_cm": {"r²SCAN+rVV10": [59, 59, 253], "PBEsol": [67, 67, 244], "LDA": [65, 65, 248]}, "its_share_of_the_ions'_permittivity": {"r²SCAN+rVV10": [0.11, 0.11, 0.23], "PBEsol": [0.14, 0.14, 0.19], "LDA": [0.11, 0.11, 0.11]}, "the_cell's_lowest_and_highest_optical_vibration_per_cm": {"PBEsol": [56, 814]}, "gap_eV": {"r²SCAN+rVV10": 2.38, "PBEsol": 1.99, "LDA": 1.96, "HSE06": 3.55, "dielectric-dependent hybrid": 3.64}, "dielectric-dependent_hybrid's_share_of_exact_exchange": 0.181, "space_group": {"r²SCAN+rVV10": "P-42m", "PBEsol": "P-42m", "LDA": "P-42m"}, "a_b_c_A": {"r²SCAN+rVV10": [3.798, 3.798, 10.672], "PBEsol": [3.798, 3.798, 10.65], "LDA": [3.766, 3.766, 10.568]}, "angles_deg": {"r²SCAN+rVV10": [90.0, 90.0, 90.0], "PBEsol": [90.0, 90.0, 90.0], "LDA": [90.0, 90.0, 90.0]}, "volume_per_formula_unit_A3": {"r²SCAN+rVV10": 38.49, "PBEsol": 38.41, "LDA": 37.47}, "mean_polar_shift_of_Ti_along_a_b_c_A": {"r²SCAN+rVV10": [0.0, 0.0, 0.0], "PBEsol": [0.0, 0.0, 0.0], "LDA": [0.0, 0.0, 0.0]}, "what_explains_them_in_r²SCAN+rVV10": {"by_element": {"Ti": {"mean_bond_A": 1.925, "shortest_bond_A": 1.822, "coordination": 5.7, "largest_shift_A": 0.33, "mean_PBEsol_born_charge_along_a_b_c_e": [6.17, 6.17, 5.63]}, "Ba": {"mean_bond_A": 2.594, "shortest_bond_A": 2.581, "coordination": 6.0, "largest_shift_A": 0.0, "mean_PBEsol_born_charge_along_a_b_c_e": [2.57, 2.57, 3.2]}, "O": {"largest_shift_A": 0.78, "mean_PBEsol_born_charge_along_a_b_c_e": [-2.96, -2.96, -2.91]}, "F": {"largest_shift_A": 0.99, "mean_PBEsol_born_charge_along_a_b_c_e": [-2.18, -2.18, -0.92]}}, "framework's_bonds": {"ideal": 48, "lost": 2, "new": 0}, "valence_edge": {"over_the_mean_potential_at_the_oxygen_cores_eV": 122.5, "elements'_shares": {"O": 0.92, "F": 0.05}}, "conduction_edge": {"over_the_mean_potential_at_the_oxygen_cores_eV": 124.88, "elements'_shares": {"Ti": 0.98}}}, "changes": {"from": "anatase TiO₂, stress-free", "1000 over the mean static permittivity": {"r²SCAN+rVV10": 4.2, "PBEsol": 4.1, "LDA": 6.1, "methods_agree_on_the_sign": "yes"}, "the permittivity between fields of ±1 MV/cm along the most polarisable axis": {"r²SCAN+rVV10": -10.6, "PBEsol": -12.8, "LDA": -12.7, "methods_agree_on_the_sign": "yes"}, "the gap, in eV": {"r²SCAN+rVV10": -0.17, "PBEsol": -0.15, "LDA": -0.15, "HSE06": -0.14, "dielectric-dependent hybrid": 0.14, "methods_agree_on_the_sign": "no"}}, "r²SCAN+rVV10_structure": {"cell_A": [[3.798, 3.798, 0.0], [3.798, -3.798, 0.0], [0.0, 0.0, -10.672]], "fractional_positions": {"Ti": "0.0000 0.5000 0.5000; 0.5000 0.0000 0.5000; 0.2407 0.2407 0.2805; 0.2407 0.7593 0.7195; 0.7593 0.2407 0.7195; 0.7593 0.7593 0.2805; 0.5000 0.5000 0.0000", "Ba": "0.0000 0.0000 0.0000", "O": "0.0000 0.5000 0.3135; 0.0000 0.5000 0.6865; 0.0000 0.0000 0.7541; 0.5000 0.0000 0.3135; 0.3079 0.3079 0.1023; 0.2448 0.2448 0.4649; 0.5000 0.0000 0.6865; 0.0000 0.0000 0.2459; 0.2448 0.7552 0.5351; 0.3079 0.6921 0.8977; 0.7552 0.2448 0.5351; 0.6921 0.6921 0.1023; 0.7552 0.7552 0.4649; 0.6921 0.3079 0.8977", "F": "0.5000 0.5000 0.6996; 0.5000 0.5000 0.3004"}}, "run_times": ["a search with the learned potential PET-MAD (24 atoms): 164 s on 16 vCPUs (AMD EPYC).", "a search with the learned potential PET-MAD (24 atoms): 345 s on 32 vCPUs (AMD EPYC).", "PBEsol relaxation in VASP, 3 runs (24 atoms): 118 to 199 s each on 16 vCPUs (AMD EPYC).", "PBEsol forces on displaced atoms in VASP (24 atoms): 904 s on 16 vCPUs (Intel Xeon).", "r²SCAN+rVV10 relaxation in VASP (24 atoms): 794 s on 16 vCPUs (AMD EPYC).", "PBEsol permittivity and Born charges by perturbation theory in VASP, 2 runs (24 atoms): 785 to 847 s each on 16 vCPUs (AMD EPYC, Intel Xeon).", "r²SCAN+rVV10 forces on displaced atoms in VASP, 2 runs (24 atoms): 532 to 1,227 s each on 16 vCPUs (AMD EPYC, Intel Xeon).", "r²SCAN+rVV10 relaxation under constant forces in VASP (24 atoms): 954 s on 16 vCPUs (AMD EPYC).", "r²SCAN+rVV10 levels on a fine mesh in VASP (24 atoms): 538 s on 16 vCPUs (AMD EPYC).", "PBEsol relaxation under constant forces in VASP (24 atoms): 253 s on 16 vCPUs (AMD EPYC).", "PBEsol levels on a fine mesh in VASP, 2 runs (24 atoms): 226 to 350 s each on 16 vCPUs (AMD EPYC, Intel Xeon).", "LDA relaxation in VASP (24 atoms): 171 s on 16 vCPUs (AMD EPYC).", "LDA forces on displaced atoms in VASP, 2 runs (24 atoms): 124 to 584 s each on 16 vCPUs (AMD EPYC).", "LDA permittivity and Born charges by perturbation theory in VASP (24 atoms): 864 s on 16 vCPUs (AMD EPYC).", "LDA relaxation under constant forces in VASP (24 atoms): 178 s on 16 vCPUs (AMD EPYC).", "LDA levels on a fine mesh in VASP (24 atoms): 197 s on 16 vCPUs (Intel Xeon).", "HSE06 single point in VASP (24 atoms): 827 s on 32 vCPUs (AMD EPYC).", "dielectric-dependent hybrid single point in VASP (24 atoms): 737 s on 32 vCPUs (Intel Xeon)."]}